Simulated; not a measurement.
{"formula": "Mn2NiPtN", "space_group": "P4/mmm", "property": "altermagnetism and spin splitting", "method": {"name": "r²SCAN", "program": "dft", "known_error": "Its classing of a given order agreed with a second analysis for all 137 antiferromagnets in our tests, so it is as sure as the calculated order and structure."}, "notes": ["The values leave out spin–orbit coupling.", "The remaining notes are on the crystal's structure and ground state.", "r²SCAN can give a metal moments that are too large, or that the real one lacks, and can choose the wrong order.", "r²SCAN's large moments on Mn made several metals' volumes over 5% too large in our tests."], "values": {"is_altermagnet": false, "largest_spin_moment_within_a_sphere_μB": 3.23, "best_other_order_less_best_altermagnet_meV_per_magnetic_atom": -100}, "structure": {"cell": {"a": 3.952, "c": 3.787}, "sites": [["Mn", "2e", 0, 0.5, 0.5], ["Ni", "1a", 0, 0, 0], ["Pt", "1c", 0.5, 0.5, 0], ["N", "1b", 0, 0, 0.5]], "relaxed_in": "r²SCAN", "starting_structure": "a calculated one from the Alexandria database"}, "ground_state": {"method": "r²SCAN", "program": "dft", "energy_above_hull_meV_per_atom": 0, "magnetic_order": "antiferromagnetic"}, "notes_on_the_results": {"notes": ["In the calculated order, spins are opposed in all of the Mn–Mn pairs at 2.79 Å and in all at 3.79 Å. The real crystal's pattern can be another.", "It isn't an altermagnet, since a translation takes one spin's atoms to the other's, which makes the two spins' bands the same at every k-point. Of the orders that were searched, the best altermagnet lies 100 meV per Mn higher. That compares the best order of each sort on the structure and k-points of the search's rougher runs, and so leaves out what each gains by relaxing."]}}